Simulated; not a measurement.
{"formula": "La3Au8Sn3", "space_group": "Immm", "property": "Mössbauer parameters", "of": {"nucleus": "197Au"}, "method": {"name": "r²SCAN", "program": "dft", "known_error": "Those of linear gold(I) were 11 to 38% too small, and those of square-planar gold(III) up to 1.9 mm/s off, most of all where the measured one is near zero."}, "notes": ["Spin–orbit coupling is left out, which can move the gradients at and beside Au and Sn. In our tests it moved some heavy elements' by next to nothing, and Bi's in Bi₂Se₃ by over half.", "The line was fitted to shifts from −1.47 to +2.45 mm/s, so one outside that range may be further off."], "values": {"sites": {"Au1": {"isomer_shift_mm_per_s": null, "quadrupole_splitting_mm_per_s": 0.83, "Vzz_1e21_V_per_m2": 7.08, "asymmetry": 0.8, "Vzz_axis": "at 70° to its shortest bond (to Au)"}, "Au2": {"isomer_shift_mm_per_s": null, "quadrupole_splitting_mm_per_s": -1.7, "Vzz_1e21_V_per_m2": -15.9, "asymmetry": 0.19, "Vzz_axis": "at 20° to its shortest bond (to Au)"}}}, "structure": {"cell": {"a": 4.644, "b": 10.083, "c": 13.838}, "sites": [["La", "2a", 0, 0, 0], ["La", "4i", 0, 0, 0.2999], ["Au", "8l", 0, 0.2849, 0.1381], ["Au", "8l", 0, 0.3662, 0.3344], ["Sn", "2d", 0.5, 0, 0.5], ["Sn", "4h", 0, 0.218, 0.5]], "relaxed_in": "r²SCAN", "starting_structure": "a calculated one from the Alexandria database"}, "ground_state": {"method": "r²SCAN", "program": "dft", "energy_above_hull_meV_per_atom": 58, "magnetic_order": "none"}, "notes_on_the_results": {"notes": ["The parameters are for atoms at rest. Velocities are for the γ ray of 77.3 keV. The splitting has the sign of eQVzz, for the ground level's tabulated quadrupole moment Q of +547 mb (Stone, IAEA, INDC(NDS)-0833, 2021). A site's number counts its element's sites in the structure's order.", "At Au1 the isomer shift comes out as +3.40 mm/s.", "At Au2 the isomer shift comes out as +3.14 mm/s.", "By Löwdin's projections in the DFT code, Au1's d orbitals hold 9.68 electrons, and dxy + dx²−y² − (dxz + dyz)/2 − dz² is 0.00, with z along the axis of Vzz; Au2's d orbitals hold 9.65 electrons, and dxy + dx²−y² − (dxz + dyz)/2 − dz² is +0.01, with z along the axis of Vzz. These counts move charge from anions to cations, so they compare only between sites with like neighbours, and to about 0.03 electron. A positive imbalance makes Vzz more positive, but uneven p orbitals, which aren't counted, often outweigh it.", "The isomer shift is against a source in Pt, from the density at the nucleus by a straight line that is fitted to the measured shifts of 12 sites. It misses those by nearly a fifth of their range, so the shift isn't given as a value.", "The remaining notes are on the crystal's structure and ground state.", "Another structure of this formula, one from Alexandria in space group C2/m, lies 48 meV per atom below the crystal."]}, "run_times": {"this_property": ["r²SCAN single point with electric field gradients (14 atoms, 675 k-points): 4.8 min on 4 vCPUs (Intel Xeon).", "r²SCAN single point with electric field gradients on a coarser k-mesh as a check (14 atoms, 288 k-points): 55 s on 4 vCPUs (Intel Xeon).", "r²SCAN single point (14 atoms, 288 k-points): 26 s on 16 vCPUs (Intel Xeon).", "Together these used 30 vCPU-minutes."]}}